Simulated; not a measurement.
{"formula": "Bi2CdS4", "space_group": "C2/m", "property": "the band gap in LAK, TASK, mTASK or HLE17, semilocal stand-ins for a hybrid", "method": {"name": "a meta-GGA made for gaps, starting from the crystal as relaxed in r²SCAN+rVV10", "program": "VASP 6.6.1", "settings": {"functional": "mTASK"}, "run_in": "mTASK", "in_general": "Each meta-GGA is self-consistent on the ground state's structure and magnetic order, without spin–orbit coupling. Against measured gaps, our mean signed errors for s–p semiconductors and for insulators over 4.5 eV were: TASK +0.1 and −0.5 eV, mTASK +0.4 and +0.5, LAK −0.2 and −2.4, HLE17 −0.3 and −1.7, and r²SCAN −0.6 and −2.5. All were low for oxides with empty d shells, and TASK averaged −0.7 in oxides and fluorides. VASP gives the levels, and our own scripts find the band edges. Any check in GPAW calls Libxc through a wrapper of our own for LAK and HLE17, and makes some of its PAW files afresh.", "caveats": ["With Tl, Pb or Bi, mTASK's gaps lay 1.0 eV over the measured ones on average in our six tests, partly for want of spin–orbit coupling."]}, "notes": ["With Tl, Pb or Bi, mTASK's gaps lay 1.0 eV over the measured ones on average in our six tests, partly for want of spin–orbit coupling."], "values": {"band_gap_in_mTASK_in_eV": 2.48, "excess_of_the_least_direct_gap_over_the_band_gap_in_mTASK_in_eV": 0.14}, "structure": {"cell": {"a": 13.032, "b": 3.976, "c": 14.695, "beta": 116.31}, "sites": [["Bi", "4i", 0.2157, 0, 0.3683], ["Bi", "4i", 0.3485, 0, 0.1414], ["Cd", "2a", 0, 0, 0], ["Cd", "2c", 0, 0, 0.5], ["S", "4i", 0.0054, 0, 0.1762], ["S", "4i", 0.1761, 0, 0.6828], ["S", "4i", 0.3348, 0, 0.9573], ["S", "4i", 0.3933, 0, 0.5565]], "relaxed_in": "r²SCAN+rVV10", "starting_structure": "a calculated one from the Open Quantum Materials Database"}, "notes_on_the_results": {"notes": ["Band gap in mTASK, by VASP, on the structure that r²SCAN+rVV10 gave: 2.48 eV, indirect, from a point near k = (0.07, 0.19, 0) to a point near k = (0.66, 0, 0.03). The least direct gap is 2.61 eV, at a point near k = (0.66, 0, −0.04). Here k is in the reciprocal axes of the conventional cell.", "Band gap in r²SCAN+rVV10 itself, by our DFT code in the ground state: 1.62 eV, indirect, from a point near k = (0.01, 0.19, 0.01) to a point near k = (0.67, 0, 0)."]}, "run_times": {"this_calculation": ["VASP, mTASK ground state and band-edge search (14 atoms, 36 k-points): 15 min on 16 vCPUs (AMD EPYC)."]}}